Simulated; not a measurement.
{"formula": "Rb4CuZn3F12", "space_group": "I4/mmm", "property": "refractive index and optical absorption", "method": {"name": "r²SCAN by independent particles, moved to HSE06's gap, without excitons, local fields, phonons or spin–orbit coupling", "program": "dft", "known_error": "We have no test on magnets, and in our tests on 54 other crystals with direct gaps over 1.2 eV, it missed the refractive index measured below the gap by 3% on average."}, "notes": ["The onsets share the error of HSE06's gap. In our tests on 44 magnetic insulators of 3d metals, HSE06 missed the measured gap, mostly an edge of absorption, by 0.7 eV on average, and was usually too wide.", "The remaining notes are on the crystal's structure and ground state.", "r²SCAN can choose the wrong magnetic order, or give one to a crystal that really has none."], "caution": "Some of these results are doubtful; see the notes after them.", "structure": {"cell": {"a": 8.264, "c": 8.128}, "sites": [["Rb", "8f", 0.25, 0.25, 0.25], ["Cu", "2a", 0, 0, 0], ["Zn", "2b", 0, 0, 0.5], ["Zn", "4c", 0, 0.5, 0], ["F", "4d", 0, 0.5, 0.25], ["F", "4e", 0, 0, 0.2351], ["F", "8i", 0.2569, 0, 0], ["F", "8j", 0.2559, 0.5, 0]], "relaxed_in": "r²SCAN", "starting_structure": "a calculated one from the Alexandria database"}, "values": {"refractive_index_at_long_wavelengths": 1.5, "electronic_permittivity": 2.25, "refractive_index_at_589_nm": 1.51, "refractive_index_at_589_nm_by_polarisation": {"across c": 1.5, "along c": 1.52}, "birefringence_at_long_wavelengths": 0.012, "birefringence_at_589_nm": 0.013, "abbe_number": 84, "onset_of_direct_absorption_at_1_per_μm_eV": 4.23, "onset_above_band_gap_eV": 0.1, "onset_of_direct_absorption_at_10_per_μm_eV": 6.49, "direct_absorption_at_589_nm_per_μm": 0, "efficiency_of_an_ideal_solar_cell_0.5_μm_thick_by_direct_absorption_percent": 0.0}, "ground_state": {"method": "r²SCAN", "program": "dft", "energy_above_hull_meV_per_atom": 12, "magnetic_order": "antiferromagnetic", "kind_of_order_is_decided_in_this_method": false}, "notes_on_the_results": {"notes": ["Every transition is moved up by 3.06 eV, which makes the least direct gap 4.18 eV, as in HSE06. The band gap in HSE06 is 4.13 eV, and without phonons nothing is absorbed between the two. The calculated cell, of 40 atoms, is nearly 8 copies of a smaller one, whose bands it folds together, so the least direct gap here may be an indirect gap of that smaller cell.", "The transition across r²SCAN's least direct gap is forbidden or nearly so: its Kane energy 2|p|²/m is under 0.01 eV. No transition at that point up to 3.0 eV higher has a mean Kane energy of 1 eV.", "Some polarisation reaches 1 per μm at 4.20 eV, but from 4.32 to 4.78 eV none does, and only at 5.51 eV do they all. By axis, it is first reached at 4.22 eV across c and 5.39 eV along c. In between, the strongest absorption falls back to 0.00 per μm, at 4.46 eV.", "Up to 11 eV, the mean ε₂, smoothed by 0.1 eV, has peaks of 0.31 at 6.0 eV and 0.43 at 6.6 eV.", "The shift exceeds the gap that it corrects, so the strength of the absorption near the edge is uncertain. Where that absorption is strong, the index is uncertain too, even at long wavelengths. In a magnet one shift for all transitions is crude, and those within an ion's own shell, which colour many such crystals, are missing.", "The order of its spins splits polarisations that the given structure makes alike, so the spread of the onsets is unsure, and the birefringence may owe something to that order.", "A weaker band lies below the main absorption, and the onset at 1 per μm may be either's.", "The remaining notes are on the crystal's structure and ground state.", "The crystal's relaxation began in space group Im-3m with 20 atoms in the primitive cell, and didn't keep that symmetry.", "The magnetic order is undecided, since the lowest states are too close to rank with confidence. The spins lie 7.1 Å or more apart and hardly couple, so they would be paramagnetic at all but the lowest temperatures.", "Without a U, the gap in r²SCAN of a compound with moments on an open d shell can be several times too narrow."]}, "run_times": {"this_property": ["HSE06 single point with band energies (40 atoms, 16 k-points, bands at 4 k-points, spin-polarised): 88 s on 32 vCPUs (Intel Xeon).", "r²SCAN single point with independent-particle optics (40 atoms, 96 k-points, 48-point k-mesh for the optics, 294 bands, k·p interpolation between the k-points, spin-polarised): 3.3 min on 16 vCPUs (Intel Xeon).", "r²SCAN single point with independent-particle optics (40 atoms, 96 k-points, 1 k-point for the optics, 51 empty bands, spin-polarised): 77 s on 16 vCPUs (Intel Xeon).", "Together these used 2.0 vCPU-hours."]}}